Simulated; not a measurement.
{"formula": "Sc2HfGa6", "space_group": "P6/mmm", "property": "relaxed structure and formation energy", "method": {"name": "r²SCAN", "program": "dft", "known_error": "On alloys and other crystals with few anions or none in our tests, it missed measured formation enthalpies by 0.05 eV per atom and volumes by 1.5% on average. Its competing phases and elements may have used any of our builds. Put on one zero, their energies agreed within 0.13 meV per atom in nine of ten, but about one magnetic run in fifty ended in another state."}, "notes": ["A learned potential took the relaxation's first steps, and DFT finished it. No distortion of lower symmetry was looked for, except any that an order of spins or orbitals brings, so the crystal may be unstable against one.", "The values with spin–orbit coupling rest on a further run, with no atom moved. All the others leave it out.", "The hull is built from a list of measured and predicted phases of these elements, in the same method. Most of those were relaxed by a learned potential and then loosely by DFT, which in a few left the potential's cell as it was.", "In our tests the cohesive energies of 22 transition metals missed by 0.4 eV per atom on average, and a compound carries its elements' errors in proportion.", "The states at the Fermi level are averaged over about 0.1 eV.", "The formation energy is relative to hcp Sc (ferromagnetic in r²SCAN, unlike the real metal; the moments lower that metal by about 40 meV per Sc atom), hcp Hf and α-Ga.", "Our list of phases has no other structure of this formula, so none was compared."], "structure": {"cell": {"a": 7.397, "c": 3.275}, "sites": [["Sc", "2c", "1/3", "2/3", 0], ["Hf", "1a", 0, 0, 0], ["Ga", "6k", 0.3335, 0, 0.5]], "relaxed_in": "r²SCAN", "before_relaxation": {"source": "a calculated one from the Alexandria database", "space_group": "P6/mmm", "cell": {"a": 7.565, "c": 3.196}, "sites": [["Sc", "2c", "1/3", "2/3", 0], ["Hf", "1a", 0, 0, 0], ["Ga", "6k", 0.3339, 0, 0.5]]}}, "values": {"formation_energy_eV_per_atom": -0.536, "energy_above_hull_meV_per_atom": 47, "cohesive_energy_eV_per_atom": 4.03, "band_gap_eV": 0.0, "states_at_fermi_level_per_eV_per_atom": 0.29, "unenhanced_sommerfeld_coefficient_mJ_per_K2_per_mol_of_atoms": 0.68, "density_g_per_cm3": 7.35, "volume_Å3_per_atom": 17.24, "magnetic_order": "none", "formation_energy_with_spin_orbit_eV_per_atom": -0.536, "band_gap_with_spin_orbit_eV": 0.0, "states_at_fermi_level_with_spin_orbit_per_eV_per_atom": 0.29, "dimensions_of_bonding": 3, "is_polar": false, "nearest_neighbours_Å": {"Ga–Ga": 2.46, "Hf–Ga": 2.96, "Sc–Ga": 2.96}, "neighbours": {"Sc": "12 Ga at 2.96 Å and 2 Sc at 3.27 Å", "Hf": "12 Ga at 2.96 Å and 2 Hf at 3.27 Å", "Ga": "3 Ga (1 at 2.46 and 2 at 2.47 Å), 4 Sc at 2.96 Å and 2 Hf at 2.96 Å"}, "lowest_mixture_of_other_formulas": [{"formula": "ScGa2", "space_group": "Imma", "share_of_atoms": 0.667, "formation_energy_eV_per_atom": -0.624, "structure_is_from": "the Materials Project"}, {"formula": "HfGa2", "space_group": "I4_1/amd", "share_of_atoms": 0.333, "formation_energy_eV_per_atom": -0.501, "structure_is_from": "the Materials Project"}], "energy_above_that_mixture_meV_per_atom": 47}, "notes_on_the_results": {"notes": ["No lower state came from starting with parallel spins."]}, "run_times": {"relaxation_and_ground_state": ["The learned potential PET-MAD, first guess at the structure, which DFT may not use (9 atoms): 21 s on 4 vCPUs (AMD EPYC).", "r²SCAN single point, 5 runs (9 atoms): from 6 s (275 k-points, light settings) to 9 s (735 k-points) on 4 vCPUs (AMD EPYC), summing to 38 s.", "r²SCAN relaxation (9 atoms, 275 k-points, 4 steps): 15 s on 4 vCPUs (AMD EPYC).", "r²SCAN single point with band energies (9 atoms, 324 k-points, bands at 144 k-points): 6 s on 16 vCPUs (AMD EPYC).", "r²SCAN single point with density of states (9 atoms, 144 k-points, 1,152-point k-mesh for the density of states): 19 s on 4 vCPUs (AMD EPYC).", "r²SCAN+SOC single point with density of states (9 atoms, 144 k-points, 1,152-point k-mesh for the density of states): 15 s on 16 vCPUs (AMD EPYC).", "Together these used 12 vCPU-minutes."]}}